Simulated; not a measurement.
{"formula": "Cs2Ag2US4", "space_group": "C2/m", "property": "magnetic ground state among collinear orders", "method": {"name": "r²SCAN+rVV10", "program": "dft", "known_error": "On compounds of Ce, Yb and the actinides in our tests, it told rightly whether a magnet has a net moment or is an antiferromagnet in 29 of 41, and gave moments to 30 of 43 that have no magnetic order. Its competing phases and elements may have used any of our builds. Put on one zero, their energies agreed within 0.13 meV per atom in nine of ten, but about one magnetic run in fifty ended in another state."}, "notes": ["The moments are spins alone, and a site's is that within a sphere whose radius is about 0.4 of its atom's shortest bond.", "A label such as S1 counts that element's sites, in the structure's order.", "The values with spin–orbit coupling rest on a further run, with no atom moved and the spins started along c. All the others leave it out. A small change in an actinide's spin doesn't show that the coupling matters little.", "A partly filled 5f shell has several states in r²SCAN, and a calculation can end in one that is up to 0.1 eV per atom above the lowest, with another gap and another ranking of the magnetic orders.", "The moments on uranium are the spins alone, without the orbital moment, which opposes the spin and is usually as large or larger. The real moments on uranium, and their order, may be quite different, or they may vanish.", "r²SCAN puts the filled 5f levels of uranium too high and the empty ones too low, so the real gap may be much wider than r²SCAN's.", "The ground state's two gaps alone don't show whether spin–orbit coupling has inverted the bands.", "With spin–orbit coupling a gap in r²SCAN+rVV10 is usually too narrow, unless the bands are inverted, so it needn't be nearer the real one than the gap without."], "caution": "Some of these results are doubtful; see the notes after them.", "values": {"magnetic_order": "ferromagnetic", "kind_of_order_is_decided_in_this_method": false, "net_moment_μB_per_formula_unit": 2.0, "magnetisation_T": 0.097, "site_moments_μB": {"U": 1.95, "S1": -0.04, "S2": -0.03}, "with_spin_orbit": {"sizes_of_spin_moments_μB": {"U": 1.79}, "net_spin_moment_μB_per_formula_unit": 1.87}, "without_it_on_the_same_k_points": {"sizes_of_spin_moments_μB": {"U": 1.95}, "net_spin_moment_μB_per_formula_unit": 2.0}, "list_of_orders": [{"order": "spins opposed in none of the U–U pairs at 4.16 Å, none at 7.83 Å and all at 8.12 Å", "energy_meV_per_magnetic_atom": -55}, {"order": "spins opposed in none of the U–U pairs at 4.16 Å, all at 7.83 Å and none at 8.12 Å", "energy_meV_per_magnetic_atom": -0.2}, {"order": "parallel spins", "energy_meV_per_magnetic_atom": 0}, {"order": "spins opposed in none of the U–U pairs at 4.16 Å, all at 7.83 Å and all at 8.12 Å", "energy_meV_per_magnetic_atom": 1.0}, {"order": "spins opposed in all of the U–U pairs at 4.16 Å, half at 7.83 Å and none at 8.12 Å", "energy_meV_per_magnetic_atom": 11.2}]}, "structure": {"cell": {"a": 15.088, "b": 4.162, "c": 8.122, "beta": 108.73}, "sites": [["Cs", "4i", 0.1369, 0, 0.5658], ["Ag", "4i", 0.3199, 0, 0.0207], ["U", "2a", 0, 0, 0], ["S", "4i", 0.1869, 0, 0.1727], ["S", "4i", 0.4874, 0, 0.2191]], "relaxed_in": "r²SCAN+rVV10", "starting_structure": "a calculated one from the Alexandria database"}, "ground_state": {"method": "r²SCAN+rVV10", "program": "dft", "energy_above_hull_meV_per_atom": 0}, "notes_on_the_results": {"notes": ["By their coarse meshes of k-points, the list's energies can be several meV off.", "The magnetic order is undecided, since the lowest states are too close to rank with confidence. One of them has opposed spins and no net moment, and the values are for another.", "This is the lowest state found from seven collinear starts. The list's distances and energies, per U, are from rougher runs with fewer k-points, on the structure relaxed from parallel spins. With the full k-points, and relaxed only where that promised a gain, the best other state lies 0.1 meV per U higher. The list leaves out further states, from +11.2 up. In the list, the state at +1.0 is a metal.", "The rougher runs and the final ones disagree by far more than their k-points explain, so they probably reached different fillings of the orbitals. So the differences from parallel spins in the list aren't couplings of the spins, and the order is in doubt."]}}